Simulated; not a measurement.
{"compound": "Cr(C8H12BN)(CO)3", "formula": "C11H12BCrNO3", "g_per_mol": 269.0, "ligands_with_charges_guessed_from_their_bond_lengths": {"C8H12BN": "C1=CB2CCCCN2C=C1, bound by 1 B and 4 C and 1 N", "CO": "[C-]#[O+], bound by 1 C"}, "crystal": "The start is a measured structure (at 85 K, Rohr et al., 2014, doi:10.1021/om401077k; COD 4082698). As it's used here, it's in P2_1/c and is made of molecules, with 4 C11H12BCrNO3 in a primitive cell.", "method": "Plane-wave PAW DFT in VASP 6.6.1, at 520 eV, without spin–orbit coupling. rev-vdW-DF2 relaxed the crystal, with its cell and in its starting symmetry unless a mode at Γ proved clearly unstable, and the free molecule. r²SCAN-D4, r²SCAN+rVV10 and, in all but the dearest crystals, PBE0-D4 are single points on those structures. The compound is taken to stay this crystal and to evaporate whole: melting, other crystal forms, the loss of a ligand and decomposition weren't calculated, so a value doesn't show that it can be sublimed. Each molecule is in a cube that keeps it over 9 Å from its images, with a dipole correction. The crystal's k-mesh is 2×2×2 for its energies, in a primitive cell of 8.0×11.0×13.3 Å, and repeats over at least 10.5 Å for its relaxation. PBE0's exact exchange is cut off at 7 Å in both phases. No larger or smaller molecule was tried in the vapour. Every method shares rev-vdW-DF2's harmonic vibrations. The crystal has no thermal expansion or disorder, which overstates the entropy of sublimation and the pressure. The gas is ideal, with one conformer and any mirror image. Above its melting point the real pressure is the liquid's, which is lower. The vibrations come from finite differences, of 0.007 Å in the gas and 0.007 Å in the crystal, in a cell of 232 atoms at one k-point, with Phonopy and no dipole–dipole correction. Imaginary modes count as real, and none as under 8 cm⁻¹. By our own approximation, each group that can turn has a weak further spring, so that its entropy tends to a free rotor's and doesn't grow without limit.", "known_errors": ["In a check against measurements, rev-vdW-DF2 met our marks for enthalpies and temperatures, but missed our mark for changes between like compounds. They're mostly halides, carbonyls, cyclopentadienyls and β-diketonates, with no amide or alkoxide. Some vibrations, single points and gases' shapes were redone after its first scores.", "On 69 measured crystals the enthalpy's mean error was 13% in rev-vdW-DF2, 13% in r²SCAN-D4, 19% in r²SCAN+rVV10 and 11% in PBE0-D4, with biases of +8%, +3%, +17% and +3%. Part of that is the measurements', as two of one compound differ by 13% on average, in the 39 that have several. In rev-vdW-DF2 the change between 92 like pairs was off by 14 kJ/mol (81% of its mean size), with the right sign in 40 of the 53 changes of 10 kJ/mol or more.", "On 29, the kelvins at which a measured pressure is reached were off by 8%, 12%, 8% and 12%, in that order of methods, and the pressures by a mean 1.0, 1.6, 1.0 and 1.7 powers of ten. For the 16 metal-organics, hypothetical packings included, log10 of the calculated pressure over the measured one averaged +1.2, +1.9, +0.1 and +2.4, and 9 M(acac)3's entropies of sublimation were 12 to 20% too high, which r²SCAN+rVV10's high enthalpies offset.", "Hypothetical packings were off by 24% in 25 enthalpies and 15% in 6 temperatures, in rev-vdW-DF2. The worst temperature, ZrBr4's, was off by -44%.", "A second DFT program, our DFT code, repeated 44 early crystals' static energies on the same structures. It differed by a mean 1.5% in r²SCAN+rVV10, but was always lower in rev-vdW-DF2: by 4 to 7% for compounds with carbon, and by up to 18% for halides.", "In small crystals, 680 eV (six tested) or finer grids (five) moved the static energies by 0.6% at most. Another 3 Å on the least vacuum and the mesh's least repeat (eleven) moved them by up to 0.3%, or 2% in SbI3. A larger cell for the vibrations moved six crystals' entropies by up to 1.6%, and their lowest optical modes by up to 7%, but in 39 whose first cell had forces of over 0.04 eV/Å it moved the entropy by up to 6%, and in 17 of those a low mode by 10 to 58%. ", "For a random 30 early molecules of over 35 atoms, a longer search of the gas's shapes, from another seed, gained at most 0.6 kJ/mol (0.3% of the static energy). "], "spin": {"net_unpaired_electrons": "0", "about": "No other spin of the crystal's own molecule was calculated."}, "sublimation": [{"change": "Cr(C8H12BN)(CO)3, crystal → Cr(C8H12BN)(CO)3, gas", "static_energy_kJ_per_mol": {"rev-vdW-DF2": 117.1, "r²SCAN-D4": 112.1, "r²SCAN+rVV10": 124.4, "PBE0-D4": 107.5, "range": "16.9 kJ/mol, 15% of their mean size"}, "enthalpy_at_298_K_kJ_per_mol": {"rev-vdW-DF2": 111.3, "r²SCAN-D4": 106.3, "r²SCAN+rVV10": 118.7, "PBE0-D4": 101.8, "range": "16.9 kJ/mol, 15% of their mean size"}, "entropy_at_298_K_and_1_bar_J_per_mol_K": 216, "zero_point_change_kJ_per_mol": -3.9}], "vapour_pressure_over_the_crystal": {"°C": [25, 100, 150, 200], "log10_Pa": {"r²SCAN-D4": [-2.4, 1.4, 3.1, 4.5], "r²SCAN+rVV10": [-4.5, -0.4, 1.6, 3.1], "PBE0-D4": [-1.6, 2.0, 3.7, 5.0]}, "K_at_which_it_is_133_Pa_(1_Torr)": {"rev-vdW-DF2": 412, "r²SCAN-D4": 393, "r²SCAN+rVV10": 440, "PBE0-D4": 376, "range": "64 K, 16% of their mean size"}}, "parts_of_the_first_static_energy_kJ_per_mol": {"parting_the_rigid_molecules_in_rev-vdW-DF2": 121.2, "their_relaxing_in_the_gas_in_rev-vdW-DF2": -4.1, "the_D4_term_of_r²SCAN-D4": 61.2, "the_D4_term_of_PBE0-D4": 100.7}, "in_rev-vdW-DF2": {"mean_bonds_Å": {"measured": {"Cr–C": 2.058, "Cr–B": 2.356, "Cr–N": 2.217}, "relaxed_crystal": {"Cr–C": 2.047, "Cr–B": 2.368, "Cr–N": 2.219}, "gas": {"Cr–C": 2.042, "Cr–B": 2.359, "Cr–N": 2.196}}, "crystal": {"density_g_per_cm3": 1.581, "short_contacts_between_molecules_Å": {"C···H": 2.69, "B···H": 2.85, "O···H": 2.48, "Cr···O": 4.26}, "lowest_optical_modes_at_Γ_cm-1": "34 34 37 39 39 43 44 45 47 51 52 56", "space_group": "P2_1/c", "hall_symbol": "-P 2ybc", "cell_Å_and_degrees": [7.958, 11.032, 13.709, 90.0, 110.094, 90.0], "fractional_sites": "Cr 0.3661 0.0942 0.3037; O 0.2957 0.8266 0.2948; O 0.4494 0.0732 0.1071; O 0.7540 0.0465 0.4199; N 0.0783 0.1373 0.2657; C 0.3254 0.9314 0.3006; C 0.4155 0.0806 0.1840; C 0.6012 0.0672 0.3751; C 0.0345 0.2408 0.0854; C 0.8632 0.1644 0.0443; C 0.8880 0.0418 0.0997; C 0.9217 0.0577 0.2150; C 0.3085 0.2932 0.2702; C 0.3840 0.2769 0.3779; C 0.3081 0.1916 0.4291; C 0.1602 0.1216 0.3723; B 0.1373 0.2276 0.2056; H 0.0054 0.3373 0.0646; H 0.1278 0.2135 0.0452; H 0.7522 0.2126 0.0583; H 0.8236 0.1514 0.9594; H 0.7679 0.9850 0.0671; H 0.0016 0.9918 0.0896; H 0.8053 0.1006 0.2271; H 0.9462 0.9699 0.2557; H 0.3776 0.3543 0.2338; H 0.5051 0.3251 0.4240; H 0.3695 0.1751 0.5122; H 0.1020 0.0544 0.4098"}, "gas": {"Cr(C8H12BN)(CO)3": {"search": "The learned potential OrbMol-v2 relaxed 24 shaken starts, with any groups turned, and no other isomer tried. DFT relaxed the shape that it has in the crystal's start, and the potential's lowest. They ended within 0.3 kJ/mol. One ring was then turned halfway to its next atom and it was relaxed again, which gained under 0.3 kJ/mol, if anything.", "ligand_atoms_at_bonding_distance": "Cr has 1 B and 7 C and 1 N", "dipole_D": 6.41, "symmetry_within_0.3_Å": {"symmetry_number": 1, "is_chiral": true}, "lowest_modes_cm-1": "37 61 80 82 92 99 116 151 188 295 299 318", "structure_Å": "Cr -0.565 -0.497 0.190; O -2.746 0.762 -1.443; O 0.651 -1.530 -2.355; O -2.307 -2.930 0.362; N 0.565 1.339 0.611; C -1.894 0.272 -0.803; C 0.169 -1.137 -1.362; C -1.619 -1.984 0.295; C 2.884 0.541 -0.361; C 2.936 1.935 -1.007; C 1.537 2.385 -1.433; C 0.627 2.563 -0.227; C 1.300 -0.930 1.380; C 0.180 -0.975 2.223; C -0.718 0.129 2.293; C -0.548 1.232 1.444; B 1.621 0.311 0.555; H 3.801 0.351 0.225; H 2.885 -0.235 -1.149; H 3.339 2.671 -0.287; H 3.618 1.945 -1.873; H 1.573 3.345 -1.972; H 1.091 1.644 -2.120; H 1.004 3.381 0.415; H -0.399 2.816 -0.537; H 1.920 -1.828 1.314; H -0.057 -1.867 2.807; H -1.608 0.090 2.920; H -1.251 2.066 1.435"}}}, "run_times": ["r²SCAN single point on a molecule, to choose its spin, in VASP (29 atoms): 55 s on 16 vCPUs (AMD EPYC).", "rev-vdW-DF2 relaxation of a crystal and its cell in VASP (116 atoms): 1,513 s on 16 vCPUs (AMD EPYC).", "rev-vdW-DF2 force constants of a crystal by finite differences in VASP, 7 runs (232 atoms): 2,468 to 5,147 s each on 32 vCPUs (AMD EPYC, Intel Xeon).", "phonons and free energies from the force constants, in Phonopy (116 atoms): 4 s on 4 vCPUs (AMD EPYC).", "single points on a crystal, up to r²SCAN+rVV10, in VASP (116 atoms): 1,485 s on 16 vCPUs (AMD EPYC).", "single points on a crystal, up to PBE0, in VASP (116 atoms): 3,727 s on 32 vCPUs (AMD EPYC).", "rev-vdW-DF2 single point on a molecule in its crystal's shape, in VASP (29 atoms): 125 s on 16 vCPUs (Intel Xeon).", "a search of a molecule's shapes, with the learned potential OrbMol-v2 (29 atoms): 97 s on 8 vCPUs (AMD EPYC).", "rev-vdW-DF2 relaxation of a molecule in VASP, 3 runs (29 atoms): 1,495 to 2,594 s each on 16 vCPUs (AMD EPYC).", "rev-vdW-DF2 force constants of a molecule by finite differences in VASP, 3 runs (29 atoms): 2,168 to 2,183 s each on 16 vCPUs (AMD EPYC).", "single points on a molecule, up to r²SCAN+rVV10, in VASP (29 atoms): 490 s on 16 vCPUs (AMD EPYC).", "single points on a molecule, up to PBE0, in VASP (29 atoms): 199 s on 16 vCPUs (Intel Xeon)."]}